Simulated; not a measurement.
{"formula": "CaSiP2", "space_group": "I-42d", "property": "lattice thermal conductivity", "of": {"temperature_K": 300}, "method": {"name": "harmonic phonons by finite displacements in r²SCAN", "program": "Our DFT code for the forces and phonopy 4.13 for the interpolation, with our own scripts for the force constants and sums", "known_error": "In our tests of r²SCAN, 11 of 136 crystals with a measured structure had an imaginary mode, and in 7 crystals whose lowest mode was at 20i to 73i cm⁻¹, VASP's lay within 9 cm⁻¹ of it."}, "notes": ["Wavevectors q are in the reciprocal axes of the conventional cell.", "The remaining notes are on the crystal's structure and ground state.", "The gap in r²SCAN is typically 20 to 30% too narrow, by our tests."], "caution": "Some of these results are doubtful; see the notes after them.", "structure": {"cell": {"a": 6.594, "c": 7.969}, "sites": [["Ca", "4a", 0, 0, 0], ["Si", "4b", 0, 0, 0.5], ["P", "8d", 0.3278, 0.25, 0.125]], "relaxed_in": "r²SCAN", "starting_structure": "a calculated one from the Alexandria database"}, "values": {"conductivity_W_per_m_K": null}, "ground_state": {"method": "r²SCAN", "program": "our DFT code", "energy_above_hull_meV_per_atom": 27, "magnetic_order": "none"}, "notes_on_the_results": {"notes": ["No conductivity was calculated, since the Boltzmann equation needs every phonon to be real.", "There are imaginary modes at 4 of the 7 wavevectors that were calculated. The lowest calculated mode is 69i cm⁻¹ at the zone-boundary point q = (0, 0, 1). It has 66% of its kinetic energy on P and 31% on Ca. P moves furthest. So the crystal would distort at 0 K, unless zero-point motion prevents it. Heat can make such a structure stable, which harmonic phonons can't show.", "The remaining notes are on the crystal's structure and ground state.", "Another structure of this formula, one from the Materials Project in space group P4_12_12, lies 13 meV per atom below the crystal."]}, "run_times": {"this_property": ["Our DFT code, r²SCAN single point, 9 runs (8 atoms, 128 k-points): 9 to 31 s each on 4 vCPUs, summing to 2.3 min.", "Our DFT code, r²SCAN single point, 36 runs: from 7 s (16 atoms, 64 k-points) to 24 s (32 atoms, 32 k-points) on 16 vCPUs, summing to 6.9 min.", "Our DFT code, r²SCAN DFPT permittivity and Born charges with their ground state (8 atoms, 5×5×5 k-mesh, further k-points of its own for the field's response): 12 s on 16 vCPUs (Intel Xeon).", "phonopy, phonon spectrum and thermal properties from given force constants (8 atoms): 2 s on 4 vCPUs (AMD EPYC).", "phonopy, phonon density of states from given force constants (8 atoms): 2 s on 4 vCPUs (AMD EPYC).", "Together these used 2.0 vCPU-hours."]}}